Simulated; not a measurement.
{"formula": "HfZrCN", "space_group": "R3m", "property": "surface energy and work function", "of": {"face": "(1 0 -1 4)", "terminations": ["HfZrCN, with HfZrCN at 2.31 Å beneath it as cut", "HfZrCN, with HfZrCN at 2.31 Å beneath it as cut"]}, "method": {"name": "r²SCAN on a slab", "program": "dft", "known_error": "In our r²SCAN tests, work functions were 0.2 eV too low on average and up to 0.7 (37 faces of 16 crystals), and five elements' mean surface energies within 21% of measurement; compounds' are untested."}, "notes": ["The surface stress is rough: in our test on one face of a metal, it went from 0.8 to 1.9 N/m with the mesh and the thickness.", "The cut breaks 18.8 Hf–Zr (3.24 to 3.30 Å), 9.4 Hf–Hf (3.26 Å), 9.4 Zr–Zr (3.26 Å), 4.7 Hf–C (2.28 Å), 4.7 Hf–N (2.30 Å), 4.7 Zr–C (2.31 Å) and 4.7 Zr–N (2.34 Å) bonds per nm², for the two new faces together.", "The slab's two sides end in the same planes, but their atoms may lie differently, so its energy and stress are their means, and any pair of numbers has one for each.", "The slab is bare and stoichiometric. A learned potential (PET-OMat) chose its cut and starting positions, from which r²SCAN relaxed it, with its middle held. A reconstruction may have been missed, and no other thickness was tried.", "The values leave out spin–orbit coupling."], "structure": {"cell": {"a": 3.264, "c": 16.015}, "sites": [["Hf", "3a", 0, 0, 0], ["Zr", "3a", 0, 0, 0.4977], ["C", "3a", 0, 0, 0.7473], ["N", "3a", 0, 0, 0.2506]], "relaxed_in": "r²SCAN", "starting_structure": "a calculated one from the Materials Project", "slab": {"atoms": 28, "thickness_A": 16.2, "surface_cell": {"a": 3.26, "b": 6.53, "gamma": 90.0}}}, "values": {"mean_surface_energy_J_per_m2": 1.67, "work_function_eV": [2.71, 2.71], "mean_tensile_surface_stress_averaged_over_directions_N_per_m": 3.1, "outer_atoms_move_out_from_slab_middle_A": [{"N": -0.02, "Hf": -0.14, "Zr": -0.07, "C": 0.02}, {"N": -0.01, "Hf": -0.09, "Zr": -0.12, "C": 0.01}]}, "ground_state": {"method": "r²SCAN", "program": "dft", "energy_above_hull_meV_per_atom": 8, "magnetic_order": "none"}, "run_times": {"this_property": ["The learned potential PET-OMat, first guess at the structure, which DFT may not use (4 atoms): 7 s on 4 vCPUs (Intel Xeon).", "The learned potential PET-OMat, screening and relaxations of candidate slabs, 3 runs (at most 112 atoms): from 19 s (1 face) to 2.4 min (13 faces) on 16 vCPUs, summing to 3.1 min.", "r²SCAN relaxation in a fixed cell (28 atoms, 72 k-points, cell with vacuum, 6 steps): 4.4 min on 4 vCPUs (Intel Xeon Platinum 8488C).", "r²SCAN relaxation in a fixed cell, 5 runs (cell with vacuum): from 14 s (12 atoms, 144 k-points, 5 steps) to 5.2 min (48 atoms, 42 k-points, 6 steps) on 16 vCPUs, summing to 8.4 min.", "r²SCAN single point, 7 runs: from 26 s (8 atoms, 2,160 k-points) to 3.8 min (48 atoms, 90 k-points, cell with vacuum) on 16 vCPUs, summing to 12 min.", "r²SCAN single point, 4 runs: from 41 s (4 atoms, 3,757 k-points) to 2.6 min (4 atoms, 4,080 k-points) on 4 vCPUs, summing to 6.6 min.", "Together these used 7.0 vCPU-hours.", "These runs were for 6 cuts of its faces together."]}}